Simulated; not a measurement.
{"formula": "LaYO3", "space_group": "Pnma", "property": "surface energy and band edges", "of": {"face": "(0 1 0)", "terminations": ["LaO, with O at 1.54 Å beneath it as cut", "O, with Y at 0.59 Å beneath it as cut"]}, "method": {"name": "r²SCAN on a slab", "program": "dft"}, "notes": ["The cut breaks 16.7 La–O (2.38 to 3.11 Å) and 5.6 Y–O (2.29 Å) bonds per nm², for the two new faces together.", "The slab's two sides differ, so its energy and stress are their means, and any pair of numbers is in the order of the terminations.", "The slab is bare and stoichiometric. A learned potential (PET-OMat) chose its cut.", "The remaining notes are on the crystal's structure and ground state.", "The gap in r²SCAN is typically 20 to 30% too narrow, by our tests."], "caution": "Some of these results are doubtful; see the notes after them.", "structure": {"cell": {"a": 6.089, "b": 8.526, "c": 5.885}, "sites": [["La", "4c", 0.0489, 0.25, 0.4844], ["Y", "4a", 0, 0, 0], ["O", "4c", 0.4405, 0.25, 0.6296], ["O", "8d", 0.1938, 0.569, 0.692]], "relaxed_in": "r²SCAN", "starting_structure": "a calculated one from the Materials Project", "slab": {"atoms": 60, "thickness_A": 25.6, "surface_cell": {"a": 5.89, "b": 6.09, "gamma": 90.0}}}, "values": {"mean_surface_energy_J_per_m2": null, "ionisation_energy_eV": null, "electron_affinity_eV": null}, "ground_state": {"method": "r²SCAN", "program": "dft", "energy_above_hull_meV_per_atom": 16, "magnetic_order": "none"}, "notes_on_the_results": {"notes": ["As cut, the slab has an electric field inside, from a polar cut or from charge that passes between its sides, and it wasn't relaxed. Another termination of this face needn't have one. Such a field tilts a slab's levels, and makes its energy depend on its thickness. So its figures are unreliable, and none is given as a value."], "on_the_method": {"known_error": "None applies, since it gives no value."}}, "run_times": {"this_property": ["The learned potential PET-OMat, screening and relaxations of candidate slabs, 3 runs (at most 128 atoms): from 58 s (1 face) to 7.0 min (13 faces) on 16 vCPUs (AMD EPYC), summing to 9.9 min.", "r²SCAN relaxation in a fixed cell, 6 runs (cell with vacuum): from 80 s (40 atoms, 9 k-points, 8 steps) to 12 min (120 atoms, 4 k-points, 10 steps) on 16 vCPUs, summing to 26 min.", "r²SCAN single point, 6 runs: from 17 s (20 atoms, 48 k-points) to 2.2 min (40 atoms, 12 k-points, cell with vacuum) on 4 vCPUs (AMD EPYC), summing to 6.9 min.", "r²SCAN single point, 9 runs: from 17 s (20 atoms, 720 k-points) to 10 min (60 atoms, 90 k-points, cell with vacuum) on 16 vCPUs, summing to 18 min.", "r²SCAN single point with band energies, 3 runs (cell with vacuum): from 2.1 min (60 atoms, 12 k-points, bands at 22 k-points) to 27 min (120 atoms, 4 k-points, bands at 14 k-points) on 16 vCPUs (AMD EPYC), summing to 35 min.", "r²SCAN single point with band energies, 2 runs (20 atoms, 24 k-points, bands at 1 k-point): 13 to 14 s each on 4 vCPUs (AMD EPYC).", "HSE06 single point with band energies (20 atoms, 24 k-points, bands at 5 k-points): 4.3 min on 16 vCPUs (Intel Xeon).", "HSE06 single point, 2 runs (40 atoms, 6 k-points, cell with vacuum): 8.2 to 16 min each on 16 vCPUs.", "HSE06 single point (80 atoms, 4 k-points, cell with vacuum): 62 min on 32 vCPUs (AMD EPYC).", "Together these used 65 vCPU-hours.", "These runs were for 4 cuts of its faces together."]}}